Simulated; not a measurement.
{"material": "rutile TiO₂ with 2 Al for Ti and 1 Mo for Ti in 8 formula units, in the lowest arrangement found, stress-free", "wanted": "its energy against competing phases", "series": ["rutile TiO₂ with 2 Al for Ti in 8 formula units, made neutral, in the lowest arrangement found, stress-free: what makes it neutral changes", "rutile TiO₂ with n times 2 Al for Ti and 1 Mo for Ti, in the lowest arrangement found, stress-free: the share changes", "rutile TiO₂ with 2 M for Ti and 1 Mo for Ti in 8 formula units, in the lowest arrangement found, stress-free: M changes", "rutile TiO₂ with 2 Al for Ti and 1 M for Ti in 8 formula units, in the lowest arrangement found, stress-free: M changes"], "method": "Plane-wave PAW DFT in VASP 6.6.1 (a patched build, r10 and r13), at 0 K and without spin, in a neutral periodic cell, Ti₅Al₂MoO₁₆. It has a cutoff of 600 eV, mostly the GW potentials, a correction for Pulay stress, and 16 k-points, moved a quarter of a step off Γ. The learned potential PET-MAD relaxed all 12 distinct arrangements of the added and missing atoms. It then searched for distortions from 202 shaken starts, and PBEsol relaxed its lowest 6 minima and went on from the lowest. The arrangements had two searches, of which the second and longer favoured symmetric ones, and replaced the first only if PBEsol put it 3 meV per formula unit lower. As the cell repeats, its added Al and Mo atoms form an endless network of sites under 4.7 Å apart, with the arrangement that is lowest in r²SCAN+rVV10. As the cell repeats, its added Al and Mo atoms form endless rows of sites under 4.7 Å apart, with the arrangement that is lowest in PBEsol and the LDA. Each functional relaxed the atoms and the lattice itself, and went on downhill wherever a vibration at Γ was unstable, alone or with a strain, whose stiffness was taken from the learned potential. So only distortions with this cell's period were tried. PBEsol then relaxed the cell again from each minimum of a later search that had been lower, though by under 3 meV per formula unit. Its lowest may have another arrangement of the atoms, and the other functionals went on from that one. In r²SCAN+rVV10 the earlier arrangement stayed lower, and was kept. Since the functionals then had different forms of the rutile cell, r²SCAN+rVV10, PBEsol and the LDA each relaxed another functional's form too. That gave no minimum of this phase over 0.5 meV per formula unit below the one that each functional already had, which may be such a form itself. Each other phase has its own search and relaxations, in a cell and on a k-mesh of its own. The α-PbO₂-type cell had no test of its vibrations in DFT. HSE06's energies are for the r²SCAN+rVV10 structures, as PBEsol's on a fine k-mesh plus the hybrid's change from it on a coarse one. For the rutile cell it has the lower of two: on the form that r²SCAN+rVV10 kept, and on that functional's relaxation of the one that PBEsol had chosen.", "definitions": "A formula unit is that of the undoped host, TiO₂, with its share of any added or missing atoms. Energies have no zero-point or thermal part, and no surfaces. A cell's framework is the bonds of the cations on Ti's sites, up to 1.3 times each one's mean length. The cell counts as its phase while it keeps most of the ideal framework's bonds, gains few others, and keeps roughly its shape, so it may be tilted, distorted, or rebuilt around a dopant. Coordinations are Hoppe's effective ones.", "known_errors": ["Against measurements, where the first method is judged by marks that were set beforehand.", "The enthalpy from undoped rutile to anatase, brookite and α-PbO₂-type TiO₂, in r²SCAN+rVV10, PBEsol, the LDA and HSE06: 3 changes are off by 169%, 287%, 240% and 305% of their mean size (mark 50%); the sign is right in 0, 0, 0 and 0 of 3 (mark 100%). That misses.", "Every method here puts undoped anatase, brookite and α-PbO₂-type TiO₂ below rutile, though all three are measured to lie above it.", "In four cases, finer k-meshes moved these energies by up to 1.5 meV per formula unit (6% of that difference), and HSE06's by up to 4 meV (1% of that one).", "A doped cell is one arrangement, and not an average over them. So the arrangement, and the cell's shape, can decide the sign of a change, and of a trend with the share.", "The learned potential slightly favours polar forms. Of the first 135 cells that were searched again from another seed, two ended lower, by 1 and 4 meV per formula unit. "], "doubts": ["Some of these results are doubtful; see the notes after them."], "the anatase phase's energy over the rutile one's, in meV per formula unit": {"r²SCAN+rVV10": 15.8, "PBEsol": -35.9, "LDA": -5.9, "HSE06": -62.2, "methods_agree_on_the_sign": "no"}, "the α-PbO₂-type phase's energy over the rutile one's, in meV per formula unit": {"r²SCAN+rVV10": -50.3, "PBEsol": -43.4, "LDA": -46.3, "HSE06": -28.5, "methods_agree_on_the_sign": "yes"}, "changes": {"from": "rutile TiO₂, stress-free", "the anatase phase's energy over the rutile one's, in meV per formula unit": {"r²SCAN+rVV10": 20.1, "PBEsol": 26.9, "LDA": 28.7, "HSE06": 29.1, "methods_agree_on_the_sign": "yes"}, "the α-PbO₂-type phase's energy over the rutile one's, in meV per formula unit": {"r²SCAN+rVV10": -23.7, "PBEsol": -21.0, "LDA": -17.8, "HSE06": -22.3, "methods_agree_on_the_sign": "yes"}}, "each_phase_in_r²SCAN+rVV10": {"rutile": {"space_group": "Imm2", "a_b_c_A": [4.56, 4.56, 2.935], "volume_per_formula_unit_A3": 30.49, "mean_bond_A_and_coordination": {"Ti": [1.926, 5.3], "Al": [1.907, 5.9], "Mo": [1.873, 5.1]}, "framework's_bonds": {"ideal": 48, "lost": 0, "new": 0}, "largest_shift_from_an_ideal_site_A": 0.28, "HSE06_gap_eV": 2.94}, "anatase": {"space_group": "Cm", "a_b_c_A": [3.751, 3.738, 9.442], "volume_per_formula_unit_A3": 33.09, "mean_bond_A_and_coordination": {"Ti": [1.937, 5.8], "Al": [1.902, 5.9], "Mo": [1.903, 5.9]}, "framework's_bonds": {"ideal": 48, "lost": 0, "new": 0}, "largest_shift_from_an_ideal_site_A": 0.13, "HSE06_gap_eV": 3.42}, "α-PbO₂-type": {"space_group": "C2", "a_b_c_A": [4.507, 5.468, 4.838], "volume_per_formula_unit_A3": 29.81, "mean_bond_A_and_coordination": {"Ti": [1.928, 5.2], "Mo": [1.87, 5.1], "Al": [1.903, 5.9]}, "framework's_bonds": {"ideal": 48, "lost": 0, "new": 0}, "largest_shift_from_an_ideal_site_A": 0.25, "HSE06_gap_eV": 3.48}}, "notes_on_the_results": {"doubts": ["The rutile cell ends in another form in r²SCAN+rVV10 than in PBEsol and the LDA, so their values are for different structures, in which some distances differ by about 1.7 Å or more, even at one volume."]}, "run_times": ["a search with the learned potential PET-MAD, 3 runs (24 atoms): 74 to 155 s each on 16 vCPUs (AMD EPYC, Intel Xeon).", "a search with the learned potential PET-MAD, 3 runs (24 atoms): 161 to 200 s each on 32 vCPUs (AMD EPYC).", "PBEsol relaxation in VASP, 17 runs (24 atoms): 56 to 485 s each on 16 vCPUs (AMD EPYC, Intel Xeon).", "PBEsol forces on displaced atoms in VASP, 18 runs (24 atoms): 579 to 1,175 s each on 16 vCPUs (AMD EPYC, Intel Xeon).", "r²SCAN+rVV10 relaxation in VASP, 5 runs (24 atoms): 389 to 1,255 s each on 16 vCPUs (AMD EPYC, Intel Xeon).", "PBEsol permittivity and Born charges by perturbation theory in VASP, 4 runs (24 atoms): 550 to 876 s each on 16 vCPUs (AMD EPYC).", "r²SCAN+rVV10 forces on displaced atoms in VASP, 11 runs (24 atoms): 398 to 1,324 s each on 16 vCPUs (AMD EPYC, Intel Xeon).", "LDA relaxation in VASP, 5 runs (24 atoms): 108 to 465 s each on 16 vCPUs (AMD EPYC, Intel Xeon).", "LDA forces on displaced atoms in VASP, 6 runs (24 atoms): 110 to 934 s each on 16 vCPUs (AMD EPYC).", "r²SCAN+rVV10 relaxation under constant forces in VASP (24 atoms): 1,012 s on 16 vCPUs (AMD EPYC).", "PBEsol relaxation under constant forces in VASP, 3 runs (24 atoms): 185 to 471 s each on 16 vCPUs (AMD EPYC, Intel Xeon).", "LDA permittivity and Born charges by perturbation theory in VASP, 2 runs (24 atoms): 786 to 792 s each on 16 vCPUs (AMD EPYC, Intel Xeon).", "LDA relaxation under constant forces in VASP, 3 runs (24 atoms): 238 to 408 s each on 16 vCPUs (AMD EPYC).", "r²SCAN+rVV10 levels on a fine mesh in VASP (24 atoms): 419 s on 16 vCPUs (AMD EPYC).", "PBEsol levels on a fine mesh in VASP, 5 runs (24 atoms): 230 to 295 s each on 16 vCPUs (AMD EPYC, Intel Xeon).", "LDA levels on a fine mesh in VASP (24 atoms): 228 s on 16 vCPUs (AMD EPYC).", "HSE06 single point in VASP, 4 runs (24 atoms): 537 to 698 s each on 32 vCPUs (AMD EPYC).", "dielectric-dependent hybrid single point in VASP (24 atoms): 483 s on 32 vCPUs (AMD EPYC)."]}